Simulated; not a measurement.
{"formula": "Pb9(ClO4)2F16", "space_group": "R-3", "property": "refractive index and optical absorption", "method": {"name": "r²SCAN with spin–orbit coupling, by independent particles, with the shift that would give HSE06's gap without the coupling, and without excitons, local fields or phonons", "program": "dft", "known_error": "In our tests it missed 15 measured gaps of compounds of Tl, Pb or Bi by 0.4 eV on average, mostly too low, and eight refractive indices were 4% too high."}, "notes": ["Each transition is smeared by 0.1 eV, which limits how well an onset is placed.", "Local fields would lower the index and the absorption most for light polarised perpendicular to its layers. In our tests on four layered semiconductors, that index less the one within the layers was 0.2 to 0.6 too high, so a large birefringence may be half the real one, and a small one many times too small or of the wrong sign.", "The remaining notes are on the crystal's structure and ground state.", "The gap of a halide in r²SCAN+rVV10 is typically 25 to 35% too narrow, by our tests.", "With spin–orbit coupling a gap in r²SCAN+rVV10 is usually too narrow, so it needn't be nearer the real one than the gap without."], "caution": "The crystal's structure or ground state is in some doubt; see the notes after the results.", "values": {"refractive_index_at_long_wavelengths": 1.8, "electronic_permittivity": 3.22, "refractive_index_at_589_nm": 1.83, "refractive_index_at_589_nm_by_polarisation": {"across c": 1.83, "along c": 1.82}, "birefringence_at_long_wavelengths": 0.01, "birefringence_at_589_nm": 0.012, "abbe_number": 35, "onset_of_direct_absorption_at_1_per_μm_eV": 5.8, "onset_above_band_gap_eV": 0.06, "onset_of_direct_absorption_at_10_per_μm_eV": 5.87, "direct_absorption_at_589_nm_per_μm": 0, "efficiency_of_an_ideal_solar_cell_0.5_μm_thick_by_direct_absorption_percent": 0.0}, "structure": {"cell": {"a": 7.328, "c": 36.784}, "sites": [["Pb", "3a", 0, 0, 0], ["Pb", "6c", 0, 0, 0.3419], ["Pb", "18f", 0.0088, 0.36, 0.4181], ["Cl", "6c", 0, 0, 0.1584], ["O", "6c", 0, 0, 0.198], ["O", "18f", 0.0359, 0.8337, 0.1454], ["F", "6c", 0, 0, 0.068], ["F", "6c", 0, 0, 0.2732], ["F", "18f", 0.0058, 0.2374, 0.5986], ["F", "18f", 0.0068, 0.3563, 0.3549]], "relaxed_in": "r²SCAN+rVV10", "starting_structure": "a measured one from the Crystallography Open Database"}, "ground_state": {"method": "r²SCAN+rVV10", "program": "dft", "energy_above_hull_meV_per_atom": 43, "magnetic_order": "none"}, "notes_on_the_results": {"notes": ["Every transition is moved up by 0.81 eV, which without the coupling would make the least direct gap 6.18 eV, as in HSE06. The coupling narrows r²SCAN's least direct gap by 0.38 eV, to 4.99 eV, which the shift makes 5.80 eV. It narrows r²SCAN's band gap by 0.36 eV, and the same change turns the 6.11 eV in HSE06 into 5.74 eV.", "Up to 13 eV, the mean ε₂, smoothed by 0.1 eV, has peaks of 4.7 at 6.3 eV, 4.4 at 8.3 eV, 4.0 at 9.8 eV and 2.3 at 11.8 eV.", "Without the coupling, by the same functional and shift, absorption would reach 1 per μm at 6.18 eV, which is 0.07 eV above its band gap of 6.11 eV; the index at 589 nm would be 1.80; the Abbe number would be 40.4; a film's efficiency would be 0.0%.", "The remaining notes are on the crystal's structure and ground state.", "The ground state's band edges weren't searched for again with spin–orbit coupling, so its gap with that may be too wide."]}, "run_times": {"this_property": ["r²SCAN single point, 2 runs (35 atoms): 14 s (25 k-points) and 38 s (75 k-points) on 4 vCPUs (Intel Xeon).", "r²SCAN single point with band energies, 2 runs (35 atoms, 25 k-points): 64 s (bands at 41 k-points) and 66 s (bands at 33 k-points) on 4 vCPUs (Intel Xeon 6975P-C).", "r²SCAN single point with band energies (35 atoms, 25 k-points, bands at 30 k-points): 13 s on 16 vCPUs (AMD EPYC).", "HSE06 single point with band energies (35 atoms, 16 k-points, bands at 4 k-points): 56 s on 16 vCPUs (Intel Xeon 6975P-C).", "r²SCAN+SOC single point with band energies (35 atoms, 25 k-points, with a search for the band edges over many further k-points): 50 s on 16 vCPUs (AMD EPYC).", "r²SCAN+SOC single point with independent-particle optics (35 atoms, 49 k-points, 392-point k-mesh for the optics, 532 bands): 8.8 min on 16 vCPUs (AMD EPYC).", "r²SCAN single point with independent-particle optics (35 atoms, 49 k-points, 392-point k-mesh for the optics, 266 bands): 81 s on 16 vCPUs (AMD EPYC).", "r²SCAN single point with independent-particle optics (35 atoms, 32 k-points, 266 bands, k·p interpolation between the k-points): 2.1 min on 4 vCPUs (AMD EPYC).", "Together these used 3.6 vCPU-hours."]}}